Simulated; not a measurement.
{"formula": "Sr3Ag2Fe2O5S2", "space_group": "I4/mmm", "property": "refractive index and optical absorption", "method": {"name": "r²SCAN by independent particles, moved to HSE06's gap, without excitons, local fields, phonons or spin–orbit coupling", "program": "dft", "known_error": "We have no test on magnets, and in our tests on 54 other crystals with direct gaps over 1.2 eV, it missed the refractive index measured below the gap by 3% on average."}, "notes": ["In a magnet one shift for all transitions is crude, and those within an ion's own shell, which colour many such crystals, are missing.", "The onsets share the error of HSE06's gap. In our tests on 44 magnetic insulators of 3d metals, HSE06 missed the measured gap, mostly an edge of absorption, by 0.7 eV on average, and was usually too wide.", "The remaining notes are on the crystal's structure and ground state.", "r²SCAN can choose the wrong magnetic order, or give one to a crystal that really has none."], "caution": "Some of these results are doubtful; see the notes after them.", "structure": {"cell": {"a": 3.954, "c": 27.646}, "sites": [["Ag", "4d", 0, 0.5, 0.25], ["Sr", "2a", 0, 0, 0], ["Sr", "4e", 0, 0, 0.1339], ["Fe", "4e", 0, 0, 0.4325], ["O", "2b", 0, 0, 0.5], ["O", "8g", 0, 0.5, 0.0766], ["S", "4e", 0, 0, 0.3157]], "relaxed_in": "r²SCAN", "starting_structure": "a calculated one from the Alexandria database"}, "values": {"refractive_index_at_long_wavelengths": 2.42, "electronic_permittivity": 5.84, "refractive_index_at_589_nm": 2.64, "refractive_index_at_589_nm_by_polarisation": {"across c": 2.64, "along c": 2.63}, "birefringence_at_long_wavelengths": 0.04, "birefringence_at_589_nm": 0.003, "abbe_number": null, "onset_of_direct_absorption_at_1_per_μm_eV": 2.56, "onset_above_band_gap_eV": 0.04, "onset_of_direct_absorption_at_10_per_μm_eV": 2.74, "direct_absorption_at_589_nm_per_μm": 0, "efficiency_of_an_ideal_solar_cell_0.5_μm_thick_by_direct_absorption_percent": 11.3}, "ground_state": {"method": "r²SCAN", "program": "dft", "energy_above_hull_meV_per_atom": 27, "magnetic_order": "antiferromagnetic"}, "notes_on_the_results": {"notes": ["Every transition is moved up by 0.69 eV, which makes the least direct gap 2.52 eV, as in HSE06. That is also its band gap.", "The transition across r²SCAN's least direct gap is forbidden or nearly so: its Kane energy 2|p|²/m is under 0.01 eV. The first transition at that point whose mean Kane energy is 1 eV or more lies 1.77 eV higher.", "Some polarisation reaches 1 per μm at 2.56 eV, and at 2.77 eV all of them do, a spread of 0.21 eV. By axis, it is first reached at 2.56 eV across c and 2.77 eV along c.", "Up to 10 eV, the mean ε₂, smoothed by 0.1 eV, has peaks of 3.0 at 2.9 eV, 7.5 at 4.4 eV, 5.6 at 6.9 eV and 5.4 at 8.1 eV.", "The mean index rises by 0.3718 from 656 to 486 nm, for an Abbe number of 4.4, which doesn't count, since the crystal absorbs at or near those wavelengths.", "Sunlight (AM1.5G) offers 6.0 mA/cm² above the band gap of 2.52 eV, of which a film 500 nm thick on a mirror, with no reflection at its front, absorbs 5.5. With only the radiative loss of a perfect absorber with that gap, a film's efficiency would be 11.3%.", "The order of its spins splits polarisations that the given structure makes alike, so the spread of the onsets is unsure, and the birefringence may owe something to that order.", "The remaining notes are on the crystal's structure and ground state.", "Without a U, the gap in r²SCAN of a compound with moments on an open d shell can be several times too narrow."]}, "run_times": {"this_property": ["HSE06 single point with band energies (28 atoms, 20 k-points, bands at 8 k-points, spin-polarised): 98 s on 16 vCPUs (AMD EPYC).", "r²SCAN single point with independent-particle optics (28 atoms, 100 k-points, 282 bands, k·p interpolation between the k-points, spin-polarised): 2.3 min on 16 vCPUs (AMD EPYC).", "r²SCAN single point with independent-particle optics (28 atoms, 100 k-points, 1 k-point for the optics, 91 empty bands, spin-polarised): 63 s on 16 vCPUs (AMD EPYC).", "Together these used 79 vCPU-minutes."]}}